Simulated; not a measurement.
{"formula": "ZrMo2", "space_group": "Fd-3m", "property": "relaxed structure and ground state", "method": {"name": "r²SCAN", "program": "dft", "in_general": "The crystal is relaxed with density functional theory in a plane-wave PAW code, using r²SCAN, a meta-GGA functional, with spin. DFT starts from a learned potential's guess (PET-MAD or PET-OMat) where that lies near the starting structure, and from the starting structure too where the guess goes far. A few collinear magnetic orders are tried wherever a moment survives, and the relaxation keeps the starting symmetry unless such an order lowers it. All this is at 0 K, for perfectly ordered crystals, without zero-point energy, spin–orbit coupling, a Hubbard U or long-range dispersion forces."}, "values": {"volume_Å3_per_atom": 18.27, "density_g_per_cm3": 8.58, "formation_energy_eV_per_atom": -0.13, "cohesive_energy_eV_per_atom": 5.78, "band_gap_eV": 0.0, "magnetic_order": "none"}, "structure": {"origin_choice": 2, "cell": {"a": 7.597}, "sites": [["Zr", "8a", 0.125, 0.125, 0.125], ["Mo", "16d", 0.5, 0.5, 0.5]], "relaxed_in": "r²SCAN", "starting_structure": "a measured one from the Crystallography Open Database", "before_relaxation": {"space_group": "Fd-3m", "origin_choice": 2, "cell": {"a": 7.587}, "sites": [["Zr", "8a", 0.125, 0.125, 0.125], ["Mo", "16d", 0.5, 0.5, 0.5]]}}, "measured": ["Measured at an unlisted temperature: a = 7.587 Å (Rapp, Journal of the Less-Common Metals 21, 27, 1970; COD 1522745). The relaxed volume is 0.4% larger."], "notes_on_the_results": {"notes": ["Relaxed ZrMo₂: space group Fd-3m, 6 atoms in the primitive cell, 18.27 Å³ per atom, 8.58 g/cm³", "Neighbours: Zr has 12 Mo at 3.15 Å and 4 Zr at 3.29 Å. Mo has 6 Mo at 2.69 Å and 6 Zr at 3.15 Å [icosahedron].", "Formation energy: −0.130 eV per atom, from ω-Zr (space group P6/mmm, lower in r²SCAN than its usual form) and bcc Mo (space group Im-3m).", "Magnetism: no moments. No lower state came from starting with parallel spins.", "Band gap (r²SCAN): none, so it is a metal. The density of states at the Fermi level, averaged over about 0.1 eV, is 0.50 per eV per atom."]}, "run_times": {"this_calculation": ["r²SCAN single point, 5 runs (6 atoms): from 3 s to 24 s (both of those: 7×7×7 k-mesh, spin-polarised, light settings) on 4 vCPUs, summing to 48 s.", "r²SCAN relaxation (6 atoms, 7×7×7 k-mesh, 4 steps): 15 s on 4 vCPUs (Intel Xeon 6975P-C).", "r²SCAN single point with band energies (6 atoms, 432 k-points, bands at 72 k-points): 11 s on 4 vCPUs (Intel Xeon Platinum 8259CL).", "Together these used 4.9 vCPU-minutes."]}}